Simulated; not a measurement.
{"formula": "La2MgPdO6", "space_group": "P2_1/c", "property": "band gap under pressure", "method": {"name": "r²SCAN, from cells of slightly less and more volume with the shape and atoms relaxed, at 0 K", "program": "dft", "known_error": "In our tests of r²SCAN on nine mostly stiff crystals without moments, the gap's dE/d ln V was on average 1.0 eV from the measured one and its dE/dP 7 meV per GPa, though a soft crystal's error per GPa can be many times that."}, "notes": ["The remaining notes are on the crystal's structure and ground state.", "In our tests on compounds of Rh, Ir, Pd, Pt or Au with oxygen or a halogen, the gap in r²SCAN was typically 30 to 50% narrower than HSE06's, which may itself be too wide."], "structure": {"cell": {"a": 5.579, "b": 5.611, "c": 9.656, "beta": 125.22}, "sites": [["La", "4e", 0.2581, 0.0384, 0.7499], ["Mg", "2a", 0, 0, 0], ["Pd", "2d", 0.5, 0, 0.5], ["O", "4e", 0.1731, 0.017, 0.253], ["O", "4e", 0.2588, 0.71, 0.0429], ["O", "4e", 0.3346, 0.2156, 0.0433]], "relaxed_in": "r²SCAN", "starting_structure": "a calculated one from the Alexandria database"}, "values": {"gap_slope_with_pressure_meV_per_GPa": 21.9, "gap_slope_with_log_volume_eV": -3.3, "least_direct_gap_slope_with_log_volume_eV": -3.56, "hydrostatic_bulk_modulus_GPa": 151}, "ground_state": {"method": "r²SCAN", "program": "dft", "energy_above_hull_meV_per_atom": 0, "band_gap_eV": 2.09, "magnetic_order": "none"}, "notes_on_the_results": {"notes": ["With 2% less and more volume (steps of 0.02 in ln V), and the shape and atoms relaxed, the pressure changes by +3.15 and −2.88 GPa, which is a bulk modulus of 151 GPa. Each 1% of volume changes a by 0.21%, b by 0.48% and c by 0.26%, and the angles too.", "The r²SCAN gap changes by +67 meV when squeezed and by −65 meV when stretched, so dE/d ln V is −3.30 eV and dE/dP is 21.9 meV per GPa.", "The least direct gap changes by +73 meV when squeezed and by −70 meV when stretched, so its dE/d ln V is −3.56 eV and its dE/dP is 23.6 meV per GPa."]}, "run_times": {"this_property": ["r²SCAN relaxation in a fixed cell, 7 runs (20 atoms, 150 k-points): from 11 s (1 step) to 25 s (4 steps) on 16 vCPUs (AMD EPYC), summing to 2.3 min.", "r²SCAN single point with band energies, 3 runs (20 atoms, 36 k-points): from 9 s (bands at 51 k-points) to 11 s (bands at 59 k-points) on 16 vCPUs (AMD EPYC), summing to 29 s.", "Together these used 44 vCPU-minutes."]}}